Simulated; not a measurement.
{"formula": "Ag2MgSnSe4", "space_group": "I-42m", "property": "lattice thermal conductivity", "of": {"temperature_K": 600}, "method": {"name": "the phonons' Boltzmann equation with three-phonon, four-phonon and isotope scattering, and wave-like tunnelling between branches, on forces from r²SCAN+rVV10", "program": "The DFT code, phono3py 4.13 and FourPhonon 1.3, with our own scripts for the force constants", "known_error": "In our tests near 300 K, some in PBEsol, crystals that were too anharmonic for this method or had imaginary modes came out at 0.3 to 4 times the measured value."}, "notes": ["The crystal is taken as perfectly ordered, and any mixing of its elements on one kind of site, as in a solid solution, would usually lower the conductivity, and greatly if their masses differ widely.", "Wavevectors q are in the reciprocal axes of the conventional cell.", "The values leave out spin–orbit coupling.", "The remaining notes are on the crystal's structure and ground state.", "r²SCAN+rVV10 puts Cu's and Ag's filled d levels too high, so such a compound's gap is typically 0.6 to 1.1 eV too narrow, and can close."], "caution": "Some of these results are doubtful; see the notes after them.", "structure": {"cell": {"a": 5.906, "c": 12.373}, "sites": [["Ag", "4d", 0, 0.5, 0.25], ["Mg", "2a", 0, 0, 0], ["Sn", "2b", 0, 0, 0.5], ["Se", "8i", 0.2475, 0.2475, 0.3788]], "relaxed_in": "r²SCAN+rVV10", "starting_structure": "a calculated one, made by putting other elements into a structure from the Materials Project or the Crystallography Open Database and relaxing it with the learned potential PET-OMat"}, "values": {"conductivity_W_per_m_K": null}, "ground_state": {"method": "r²SCAN+rVV10", "program": "dft", "energy_above_hull_meV_per_atom": 32, "magnetic_order": "none"}, "notes_on_the_results": {"notes": ["The conductivity isn't settled, since in displacements as large as thermal motion's at 600 K the cubic forces are 33.3% of the harmonic ones, and we trust force constants of the lattice at rest only up to 30%. The fitted force constants give no imaginary phonon.", "Its phonons' widths are on average 25.3% of their frequencies, counting none as over 100%, where we trust this perturbation theory only up to 8%. Without four-phonon scattering, whose calculated rates are unsure once they are so high, the mean width would be 13.3%. The solution itself came to 0.38 W/(m K), as a mean over directions. That and the figures below may be far off, and count as no values. In our tests, crystals that were too anharmonic mostly came out at 0.4 to 0.9 times their measured conductivities, but CuI at 4 times. The force constants were fitted to the forces in 140 randomly displaced supercells, with Born charges found by perturbation theory with r²SCAN.", "By direction, the solution came to 0.41 W/(m K) in the plane of a and b, and 0.33 along c.", "The heat capacity is 1.52 MJ/(m³ K). In displacements as large as classical thermal motion's, the cubic forces are 33% of the harmonic ones. The strongest bonds set that figure, which says little of a loosely held atom. Over all the modes, most of which carry little heat, the phonons' widths are on average 25.3% of their frequencies, and would be 13.3% without four-phonon scattering. Four-phonon collisions make 53% of the scattering of those that carry the heat.", "Half of the heat is carried by phonons below 43 cm⁻¹, and nine tenths below 91, in a spectrum that reaches 296 and whose widest gap runs from 190 to 222. Half is carried by free paths of over 1.5 nm, in modes that hold 2.1% of the heat capacity. Half is carried by phonons that are faster than 1.5 km/s, and half by those that live longer than 0.91 ps. These medians follow whichever modes still carry the heat, so more scattering can raise them.", "By frequency, in steps of 20 cm⁻¹ from zero, the shares of the heat are 31, 17, 18, 20, 7, 2 and 1%, with 5% above 140. By branch, counted from the lowest at each wavevector, the first 6 carry 10, 21, 13, 2, 4 and 3%, and the other 18 together 46%.", "These are the 8 modes with the largest shares of the heat on this mesh of 1,210 wavevectors, each with its number of equivalent wavevectors, its frequency, speed and lifetime, and their joint share: branch 2 at q = (1/11, 0, 0), ×4, 9 cm⁻¹, 1.8 km/s, 18 ps, 4.5%; branch 3 at q = (1/11, 0, 0), ×4, 17 cm⁻¹, 3.1 km/s, 4.2 ps, 3.1%; branch 3 at q = (0, 0, 1/5), ×2, 19 cm⁻¹, 3.5 km/s, 5.5 ps, 2.9%; branch 1 at q = (1/11, 0, 1/5), ×8, 9 cm⁻¹, 1.1 km/s, 14 ps, 2.2%; branch 2 at q = (1/11, 1/11, 0), ×4, 15 cm⁻¹, 1.9 km/s, 8.4 ps, 2.2%; branch 2 at q = (2/11, 1/11, 1/5), ×16, 18 cm⁻¹, 1.6 km/s, 3.9 ps, 2.1%; branch 2 at q = (1/11, 1/11, 1/5), ×8, 12 cm⁻¹, 1.1 km/s, 10 ps, 1.6%; branch 2 at q = (1/11, 0, 1/5), ×8, 14 cm⁻¹, 1.5 km/s, 5.3 ps, 1.6%. The modes nearest Γ also stand for the longer waves that the mesh misses, so their shares, and those of the lowest frequencies, depend on the mesh. The four-phonon rates are sampled at random, so the lifetime and share of a mode that is scattered mostly that way can be far off.", "It would be 54% higher without four-phonon scattering, the same with one isotope of each element, and the same by relaxation times. Tunnelling between modes gives 62% of it, or 0.24 W/(m K), which is left out of the shares of the heat above. Our own correction for the longest sound waves, which phono3py's mesh samples poorly, gives 4% of the conductivity. In grains of 100 nm, whose walls scatter every phonon, it is 0.37 W/(m K), or 97% as much. Of the heat in those grains, tunnelling aside, half is carried below 47 cm⁻¹ and nine tenths below 92, and the lowest three branches carry 42%. With the bulk crystal's tunnelling, the conductivity within such a grain is 0.40 W/(m K) along a, 0.40 along b and 0.33 along c. Tunnelling isn't calculated again for the mean values without four-phonon scattering, with one isotope of each element and in grains, but is held at 0.24 W/(m K).", "By the fitted force constants, the lowest optical mode at Γ is 31 cm⁻¹, moving the atoms mostly perpendicular to c, with 39% of its kinetic energy on Ag, 38% on Se and 16% on Sn; and the lowest mode of the waves that double the cell, at the zone-boundary point q = (0, 0, 1), is 11 cm⁻¹, with 70% of its kinetic energy on Ag and 30% on Se. Under 40 cm⁻¹ the fit can be off by tens of cm⁻¹, and can hide a weak instability.", "At 600 K its phonons are strongly damped. Heat then also shifts their frequencies, which is left out, and can change the value by a third or more.", "In its harmonic spectrum, by frozen waves, a mode at Γ or on the zone's boundary is too soft, beside the calculation's noise, to be sure of its frequency or that it's real.", "The remaining notes are on the crystal's structure and ground state.", "Another structure of this formula, one from Alexandria in space group I-4, lies 13 meV per atom below the crystal."]}, "run_times": {"this_property": ["Drawing of randomly displaced supercells: 1 s on 4 vCPUs (AMD EPYC).", "r²SCAN+rVV10 single point, 144 runs: from 19 s (24 atoms, 40 k-points) to 93 s (40 atoms, 60 k-points) on 16 vCPUs (AMD EPYC), summing to 90 min.", "r²SCAN DFPT permittivity and Born charges with their ground state (8 atoms, 200 k-points, further k-points of its own for the field's response): 39 s on 16 vCPUs (AMD EPYC).", "phono3py and FourPhonon, phonon Boltzmann transport with three-phonon scattering and randomly sampled four-phonon processes, after a fit of force constants to given forces (8 atoms, 1,210 three-phonon q-points): 2.6 min on 16 vCPUs (AMD EPYC).", "Together these used 25 vCPU-hours."]}}